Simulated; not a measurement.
{"material": "amorphous Ta₅₂Ga₃₅Nb₁₃ oxide", "nominal_atomic_percent": {"Ga": 11.11, "Nb": 4.13, "O": 68.25, "Ta": 16.51}, "how_its_cells_were_made": "The learned potential PET-MAD-S 1.6 cooled 6 melts of about 101 atoms (starting temperature 4100 to 4500 K) at 90 to 99 K/ps, with its pressure corrected to DFT's, to 45% of their starting temperature, and then to 300 K in a few ps. VASP, in r²SCAN+rVV10 without spin, then relaxed each glass's atoms and volume at 0 K. Springs kept the hot anions from pairing. So fast a quench leaves more disorder than a real glass has, and the composition may really crystallise or unmix.", "cell": "Number 3 of 6. One cell's values scatter about the glass's.", "atoms_in_the_cell": {"Ga": 12, "Nb": 4, "O": 68, "Ta": 16}, "structure": {"method": "A learned potential's quench, last relaxed in r²SCAN+rVV10 by our DFT code.", "cubic_cell_side_angstrom": 11.178, "positions_angstrom": {"Ga": [[3.0, 3.83, 9.79], [0.52, 8.91, 7.68], [8.87, 6.43, 1.39], [1.9, 0.11, 5.71], [7.63, 6.08, 4.4], [3.5, 9.48, 7.51], [6.83, 0.66, 2.36], [9.64, 8.17, 4.19], [7.45, 9.02, 0.73], [2.81, 6.94, 9.31], [5.02, 10.88, 4.95], [4.76, 10.67, 9.66]], "Nb": [[10.83, 6.35, 9.95], [4.56, 5.95, 2.5], [7.97, 10.84, 5.74], [9.16, 2.07, 8.22]], "O": [[1.04, 10.58, 7.17], [4.46, 2.81, 8.29], [8.7, 1.48, 5.83], [10.3, 2.29, 3.82], [4.35, 10.78, 3.29], [8.36, 0.16, 7.8], [3.62, 6.64, 4.24], [9.18, 9.84, 4.83], [5.92, 0.84, 9.8], [9.61, 3.51, 7.14], [7.14, 3.02, 11.12], [11.1, 0.37, 1.77], [3.4, 10.21, 5.81], [1.24, 3.73, 2.97], [0.03, 8.04, 6.19], [9.27, 6.74, 5.35], [1.34, 0.76, 4.17], [0.15, 8.19, 3.54], [2.49, 9.05, 2.23], [6.71, 7.1, 8.69], [10.56, 5.97, 8.08], [2.21, 8.34, 8.22], [9.43, 11.07, 10.18], [8.35, 1.5, 1.73], [8.06, 4.27, 4.6], [1.34, 6.97, 10.4], [2.39, 4.11, 0.4], [9.38, 6.99, 10.83], [1.67, 6.03, 6.19], [4.33, 2.88, 10.78], [3.2, 11.07, 8.62], [4.33, 7.52, 6.88], [6.14, 5.76, 3.31], [6.67, 6.9, 5.78], [10.35, 8.78, 8.94], [0.37, 8.81, 0.61], [1.89, 2.45, 9.38], [4.99, 1.4, 5.73], [4.09, 4.32, 5.85], [7.11, 7.18, 0.57], [5.4, 1.77, 1.97], [10.89, 6.24, 1.69], [2.96, 5.25, 8.64], [8.07, 9.02, 7.22], [8.46, 7.25, 3.03], [5.18, 9.43, 8.31], [3.95, 4.1, 2.8], [2.47, 1.67, 1.83], [4.07, 10.2, 0.09], [0.84, 11.05, 10.27], [7.34, 9.36, 10.07], [5.87, 4.75, 9.54], [8.64, 4.62, 1.43], [6.21, 9.84, 5.91], [4.37, 7.39, 10.12], [10.88, 1.28, 8.1], [2.25, 1.73, 6.67], [9.11, 9.55, 1.2], [9.4, 2.65, 10.0], [6.35, 10.15, 1.66], [10.88, 2.94, 1.25], [10.8, 4.6, 5.17], [2.21, 6.21, 1.96], [7.29, 2.63, 8.24], [6.94, 0.27, 4.19], [4.99, 5.47, 0.73], [11.06, 4.73, 10.71], [4.83, 7.86, 2.03]], "Ta": [[4.28, 9.62, 1.84], [3.93, 2.76, 1.5], [1.11, 7.79, 2.02], [3.48, 6.11, 5.94], [3.92, 2.58, 6.58], [6.33, 8.08, 7.17], [8.71, 9.8, 8.95], [5.88, 6.38, 10.4], [0.69, 1.83, 2.79], [0.87, 4.66, 1.38], [10.89, 6.17, 6.26], [6.06, 2.71, 9.65], [8.92, 2.94, 0.7], [10.61, 10.42, 0.41], [1.42, 0.8, 8.78], [9.43, 3.23, 5.18]]}}, "density": {"method": "The volume that VASP's r²SCAN+rVV10 gave after the learned potential's quench.", "known_error": "It was 4% from the measured density (root mean square) in 45 oxide glasses and dense films.", "g_per_cm3": 6.17}, "thermal_conductivity": {"method": "Calculated by the harmonic theory of Allen and Feldman, in r²SCAN+rVV10 without spin, by our plane-wave PAW DFT code. That relaxed the cell's atoms again at its volume, to 0.003 eV/Å, and found its force constants by perturbation theory, at 500 eV and Γ. They were interpolated to 4×4×4 wavevectors, with the long-ranged forces of the Born charges. A mode's diffusivity sums its couplings to the others by the heat flux, and we gave that sum's delta function a Gaussian's standard deviation of 1.1 meV, which is four spacings of the lower half of the modes. The modes have Bose–Einstein statistics, and the structure is frozen at every temperature. Anharmonicity, the long free paths of sound waves, any electrons' heat and a film's interfaces are left out.", "known_error": "It usually reads low, and it failed its check on films. For about 55 bulk oxide glasses at room temperature, it gave a median 0.8 of the measured value, and 0.65 to 1.1 for eight in ten. About a quarter of those were measured as diffusivities, which we multiplied by our own heat capacities. For 19 oxide and nitride films the median was 0.8 too, but that range was 0.5 to 1.6, and it predicted the changes between one laboratory's films no better than assuming none. In–Zn and In–Ga–Zn oxides read 0.45 to 0.75, and no oxide of Hf or Zr could be checked. Other temperatures are nearly unchecked, and the cold values can be much lower still, as Si₃N₄'s was at 100 K.", "cautions": ["Some of these results are doubtful; see the notes after them."], "at_300_k_w_per_m_k": 0.731, "along_x_y_and_z_at_300_k_w_per_m_k": [0.738, 0.718, 0.737], "by_temperature_w_per_m_k": {"100 K": 0.417, "150 K": 0.542, "200 K": 0.626, "250 K": 0.686, "300 K": 0.731, "400 K": 0.792, "500 K": 0.828, "600 K": 0.851}, "notes_on_the_results": {"cautions": ["In this cell, some interpolated modes away from Γ are imaginary, and are left out."]}}, "dielectric_response": {"method": "Perturbation theory in r²SCAN+rVV10 by our DFT code, on a shifted 2×2×2 mesh, with the ions' part from the harmonic modes at Γ. One soft mode can dominate that part in a cell.", "known_error": "These weren't themselves checked against measurements. In 356 oxide cells both constants were a median 2% above those of a method in VASP, whose static constant erred by about 25% against measured oxides. That one was 1.6 to 1.8 times too high for five of nine films with much La or Zr, and only 0.4 to 0.6 of the four highest measured constants, those of Nb₂O₅, SrTa₂O₆, LaLuO₃ and a bismuth borate.", "electronic_dielectric_constant": 3.87, "static_dielectric_constant": 15.0, "mean_born_charges_e": {"Ga": 3.36, "Nb": 5.8, "O": -2.29, "Ta": 5.75}}, "run_times": ["r²SCAN+rVV10 relaxation, perturbation theory with a field and Allen–Feldman sums in our DFT code (100 atoms): 639 s on 16 vCPUs (AMD EPYC)."]}